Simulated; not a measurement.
{"formula": "Hf2MoIr", "space_group": "P4/mmm", "property": "electric field gradients and quadrupole couplings", "method": {"name": "r²SCAN", "program": "dft", "known_error": "These runs use's own PAW data, which differ from the ground state's."}, "notes": ["The gradients are for atoms at rest. Vzz is the tensor's principal value of largest size. A coupling is the size of eQVzz/h, for the isotope's tabulated quadrupole moment Q (Stone, IAEA, INDC(NDS)-0833, 2021).", "Spin–orbit coupling is left out, which can move the gradients at and beside Hf and Ir. In our tests it moved some heavy elements' by next to nothing, and Bi's in Bi₂Se₃ by over half."], "caution": "Some of these results are doubtful; see the notes after them.", "structure": {"cell": {"a": 3.281, "c": 6.569}, "sites": [["Hf", "2g", 0, 0, 0.2496], ["Mo", "1c", 0.5, 0.5, 0], ["Ir", "1d", 0.5, 0.5, 0.5]], "relaxed_in": "r²SCAN", "starting_structure": "a calculated one from the Alexandria database"}, "values": {"sites": {"Hf": {"Vzz_1e21_V_per_m2": 1.96, "asymmetry": 0.0, "isotope": "177Hf", "quadrupole_coupling_size_MHz": 160, "highest_NQR_line_MHz": 34.2}, "Mo": {"Vzz_1e21_V_per_m2": 9.1, "asymmetry": 0.0, "isotope": "95Mo", "quadrupole_coupling_size_MHz": 4.84, "highest_NQR_line_MHz": 1.45}, "Ir": {"Vzz_1e21_V_per_m2": -23.4, "asymmetry": 0.0, "Vzz_axis": "along c", "isotope": "191Ir", "quadrupole_coupling_size_MHz": 462, "highest_NQR_line_MHz": 231}}}, "ground_state": {"method": "r²SCAN", "program": "dft", "energy_above_hull_meV_per_atom": 65, "magnetic_order": "none"}, "notes_on_the_results": {"notes": ["By Löwdin's projections in the DFT code, Ir's d orbitals hold 8.00 electrons, and dxy + dx²−y² − (dxz + dyz)/2 − dz² is +0.06, with z along the axis of Vzz. These counts move charge from anions to cations, so they compare only between sites with like neighbours, and to about 0.03 electron. A positive imbalance makes Vzz more positive, but uneven p orbitals, which aren't counted, often outweigh it.", "The gradient at Ir is less sure than the known error says.", "At Hf and Mo, a coarser mesh of k-points may change the gradient by up to a quarter, or by 0.04 × 10²¹ V/m² where it is small.", "The remaining notes are on the crystal's structure and ground state.", "Another structure of this formula, one from the Materials Project in space group Fm-3m, lies 53 meV per atom below the crystal."]}, "run_times": {"this_property": ["r²SCAN single point with electric field gradients (4 atoms, 13,824 k-points): 2.5 min on 4 vCPUs (Intel Xeon).", "r²SCAN single point with electric field gradients on a coarser k-mesh as a check (4 atoms, 5,408 k-points): 35 s on 4 vCPUs (Intel Xeon).", "r²SCAN single point (4 atoms, 2,744 k-points): 19 s on 4 vCPUs (AMD EPYC).", "Together these used 14 vCPU-minutes."]}}